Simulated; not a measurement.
{"subject": "Segregation of B in place of Si to the Σ11 (113)[1-10] symmetric tilt boundary of CoSi2 (fluorite)", "series": ["Guests in place of Si at the Σ11 (113)[1-10] symmetric tilt boundary of CoSi2 (fluorite), in which the guest changes", "B in place of Si at the grain boundaries of CoSi2 (fluorite), in which the boundary changes"], "method": "Plane-wave PAW r²SCAN, at a cutoff of 510 eV, with no spin–orbit coupling, zero-point energy or entropy. The periodic cell has 180 sites and one guest for every 0.94 nm² of the boundary, 8.4 Å from its images. Its size is fixed, and its second boundary, whose atoms are held, is 12.1 Å away. The learned potential PET-MAD proposed forms at the boundary from 94 starts. r²SCAN relaxed 12 of those forms, mostly the likeliest to be lowest. The perfect crystal, in a cell of 96 sites, was searched likewise. Throughout, the perfect crystal included, the guest replaces one Si atom. It may prefer another sort of site, which isn't compared here. A guest beside a vacancy wasn't tried, and a large one may lie lower there. Relaxations ran to 0.015 eV/Å, looser than the program's default, on 4 k-points with a Gaussian smearing of 0.25 eV. Each energy is a single point on 25 k-points, at a smearing of 0.15 eV, with a search for lower electronic states, extrapolated to no smearing. In those the program solves a few k-points and interpolates to the rest, which isn't its default, and the search's trials take a coarser mesh. The other cells' meshes are about as dense. The other methods are such single points on r²SCAN's lowest structures, scaled to their own volume of CoSi2: PBEsol (390 eV, lengths × 0.9993) and RPBE (390 eV, lengths × 1.0144). Neighbours are an element's atoms up to 1.25 times as far as its nearest. A Bader charge is left out where the program warned that the basins are ill-defined. A segregation energy is a form's energy less that of the guest's lowest form in the perfect crystal, so a negative one means that the boundary binds it. Whether the guest would dissolve or precipitate isn't tested.", "known_errors": "In our tests on 6 cases in conducting compounds, twice the area moved the lowest segregation energy by 0.03 eV on average (3% of the mean size, and at most 0.05 eV), and the change in the work of separation by 0.02 eV on average (2% of the mean size, and at most 0.03 eV). Harder searches on other potentials found a form over 0.05 eV lower, in the bulk or at the boundary, in 1 of 20 random cases, and on the faces in 1 of 20. The wider cells were of NiAl, RuAl and TiN, the searches were in those, ZrN and TaN, and neither had a silicide or an antisite. ", "lab_check": "Too few measurements could be compared to pass or fail our segregation energies in conducting compounds. Against the only one, a loosely measured free energy in NiAl, r²SCAN bound the guest too strongly, by 438% of the measured size.", "clean_boundary": {"method": "r²SCAN", "crystal": "fluorite", "sigma": 11, "disorientation_deg": 50.48, "energy_J_m2": 1.024, "excess_volume_A": 0.06, "work_of_separation_J_m2": 3.26, "roomiest_hole_radius_A": 2.29, "roomiest_hole_radius_in_the_bulk_A": 2.3, "repeat_in_coincidence_cells": 2, "found_by": "A search of 2,272 trials on interatomic potentials, ranked by the learned PET-MAD, varied the grains' slide, the boundary's number of atoms and its repeat, at the crystal's composition. r²SCAN relaxed the lowest candidates, and this is the lowest of those that ended soundly, or the simplest that ties with it."}, "in_the_perfect_crystal": [{"form": "in place of Si", "r²SCAN": {"site_without_the_guest": {"neighbours": "4 Co at a mean 2.30 Å and 6 Si at a mean 2.66 Å", "Voronoi_volume_A3": 13.5}, "guest_off_that_site_A": 0.49, "guest_to_neighbours_A": {"Co": [1.98, 2.11, 2.11, 2.12], "Si": [2.33, 2.33, 2.33]}, "guest_Voronoi_volume_A3": 11.0, "largest_move_of_the_host_A": 0.44, "guest_Bader_charge_e": -0.28}}], "at_the_boundary": [{"form": "in place of Si, 1.1 Å from the plane (the tightest site)", "such_places_per_nm2": 2.13, "r²SCAN": {"site_without_the_guest": {"neighbours": "4 Co at a mean 2.34 Å and 6 Si at a mean 2.54 Å", "Voronoi_volume_A3": 12.1}, "guest_to_neighbours_A": {"Si": [2.06, 2.36, 2.47, 2.53], "Co": [2.1, 2.12, 2.36, 2.55]}, "guest_Voronoi_volume_A3": 10.7, "largest_move_of_the_host_A": 0.23, "guest_Bader_charge_e": -0.66, "segregation_energy_eV": -1.25}}, {"form": "in place of Si, 1.1 Å from the plane", "such_places_per_nm2": 2.13, "r²SCAN": {"site_without_the_guest": {"neighbours": "3 Co at a mean 2.26 Å and 6 Si at a mean 2.54 Å", "Voronoi_volume_A3": 12.7}, "guest_to_neighbours_A": {"Si": [2.04, 2.36, 2.39, 2.46], "Co": [2.1, 2.1, 2.47]}, "guest_Voronoi_volume_A3": 11.4, "largest_move_of_the_host_A": 0.28, "segregation_energy_eV": -1.21}}, {"form": "in place of Si, 1.1 Å from the plane", "such_places_per_nm2": 2.13, "r²SCAN": {"site_without_the_guest": {"neighbours": "3 Co at a mean 2.28 Å and 4 Si at a mean 2.46 Å", "Voronoi_volume_A3": 13.2}, "guest_to_neighbours_A": {"Si": [2.03, 2.33, 2.41, 2.48], "Co": [2.1, 2.11, 2.46]}, "guest_Voronoi_volume_A3": 11.8, "largest_move_of_the_host_A": 0.27, "guest_Bader_charge_e": -0.68, "segregation_energy_eV": -1.11}}, {"form": "in place of Si, 1.1 Å from the plane", "such_places_per_nm2": 2.13, "r²SCAN": {"site_without_the_guest": {"neighbours": "3 Co at a mean 2.32 Å and 6 Si at a mean 2.57 Å", "Voronoi_volume_A3": 13.5}, "guest_to_neighbours_A": {"Si": [2.04, 2.25], "Co": [2.06, 2.07]}, "guest_Voronoi_volume_A3": 12.1, "largest_move_of_the_host_A": 0.3, "guest_Bader_charge_e": -0.71, "segregation_energy_eV": -1.09}}, {"form": "in place of Si, 1.6 Å from the plane", "such_places_per_nm2": 2.13, "r²SCAN": {"site_without_the_guest": {"neighbours": "5 Co at a mean 2.37 Å and 5 Si at a mean 2.63 Å", "Voronoi_volume_A3": 12.6}, "guest_off_that_site_A": 0.36, "guest_to_neighbours_A": {"Co": [2.0, 2.13, 2.26], "Si": [2.36, 2.39, 2.44, 2.57, 2.7]}, "guest_Voronoi_volume_A3": 11.6, "largest_move_of_the_host_A": 0.22, "segregation_energy_eV": -0.39}}, {"form": "in place of Si, 2.4 Å from the plane", "such_places_per_nm2": 2.13, "r²SCAN": {"site_without_the_guest": {"neighbours": "5 Co at a mean 2.36 Å and 6 Si at a mean 2.70 Å", "Voronoi_volume_A3": 13.1}, "guest_off_that_site_A": 0.59, "guest_to_neighbours_A": {"Co": [2.08, 2.1, 2.1, 2.34], "Si": [2.38, 2.4, 2.41, 2.94]}, "guest_Voronoi_volume_A3": 12.1, "largest_move_of_the_host_A": 0.18, "guest_Bader_charge_e": -0.2, "segregation_energy_eV": -0.32}}, {"form": "in place of Si, on the plane (the roomiest site)", "such_places_per_nm2": 2.13, "r²SCAN": {"site_without_the_guest": {"neighbours": "4 Co at a mean 2.33 Å and 6 Si at a mean 2.74 Å", "Voronoi_volume_A3": 14.8}, "guest_off_that_site_A": 0.56, "guest_to_neighbours_A": {"Co": [2.09, 2.11, 2.23], "Si": [2.23, 2.23, 2.61]}, "guest_Voronoi_volume_A3": 13.2, "largest_move_of_the_host_A": 0.2, "segregation_energy_eV": -0.1}}], "lowest_form": {"segregation_energy_eV": {"r²SCAN": -1.25, "PBEsol": -1.24, "RPBE": -1.06}, "agreement": "The methods agree on the sign. In r²SCAN, PBEsol and RPBE the boundary binds the guest. They span 0.19 eV, or 15% of the largest."}, "cohesion": {"method": "The cell is parted at the weakest cut that was found for the clean boundary (others may be as weak) by 13 Å of vacuum, with a dipole correction, and relaxed. The change in the work of separation is the guest's energy on the faces less that in its lowest form at the boundary (Rice and Wang's measure), so a positive one strengthens it and a negative one embrittles it. This is ideal brittle parting, with no plasticity, and it matters only as far as the guest gathers there. r²SCAN relaxed 6 of the potential's forms on the faces.", "lab_check": "Too few measurements could be compared to pass or fail our changes to cohesion in conducting compounds. r²SCAN had the right sign for 0 of 2 guests that mechanical tests find to strengthen NiAl's boundaries, or for 2 of 2 with the guest left where the cut finds it. No other compound was checked.", "doubts": ["Some of these results are doubtful; see the notes after them."], "with_the_guest_in_its_lowest_form_on_or_just_under_either_face": {"form": "in place of Si, 2.1 Å beneath the outermost plane of a face", "r²SCAN": {"site_without_the_guest": {"neighbours": "4 Co at a mean 2.22 Å and 5 Si at a mean 2.63 Å", "Voronoi_volume_A3": 12.6}, "guest_to_neighbours_A": {"Co": [1.99, 1.99, 2.11, 2.18], "Si": [2.23, 2.3, 2.49, 2.53]}, "guest_Voronoi_volume_A3": 10.3, "largest_move_of_the_host_A": 0.44, "guest_Bader_charge_e": -0.25, "change_in_work_function_eV": -0.05, "segregation_energy_eV": -1.2}, "change_in_work_of_separation_eV_per_guest": {"r²SCAN": 0.05, "PBEsol": 0.04, "RPBE": 0.03}, "at_this_coverage": {"r²SCAN": {"J_m2": 0.01, "percent_of_the_clean_work": 0.3}}, "agreement": "In r²SCAN, PBEsol and RPBE the value is within 0.05 eV of zero."}, "with_the_guest_left_where_that_cut_finds_it": {"form": "in place of Si, 1.3 Å beneath the outermost plane of a face that ends in Co and Si, though open to the vacuum", "r²SCAN": {"site_without_the_guest": {"neighbours": "4 Co at a mean 2.30 Å and 4 Si at a mean 2.68 Å"}, "guest_off_that_site_A": 0.57, "guest_to_neighbours_A": {"Co": [1.97, 2.01, 2.01, 2.24], "Si": [2.22, 2.24]}, "largest_move_of_the_host_A": 0.78, "guest_Bader_charge_e": -0.39, "change_in_work_function_eV": -0.09, "segregation_energy_eV": -0.62}, "change_in_work_of_separation_eV_per_guest": {"r²SCAN": 0.63, "PBEsol": 0.72, "RPBE": 0.61}, "at_this_coverage": {"r²SCAN": {"J_m2": 0.11, "percent_of_the_clean_work": 3.3}}, "agreement": "The methods agree on the sign. In r²SCAN, PBEsol and RPBE it raises the work of this parting, which isn't the easiest. They span 0.11 eV, or 15% of the largest."}, "notes_on_the_results": {"doubts": ["Relaxed again without the guest, the host of the lowest form on the faces ends in another form, 0.08 eV below the clean parted cell in r²SCAN. The guest's energies there count from that host. If it takes that form only once the guest has gone, they're too high by as much.", "In r²SCAN, on the faces, the cell without the guest is magnetic, which may be an artefact.", "So its faces are metastable, and the value of a guest that disturbs them is unsure by up to about 0.6 eV."]}}, "structure": {"about": "The lowest form at the boundary, relaxed in r²SCAN, in Å, from the guest outwards. The boundary is normal to z.", "cell": [[9.397, 6.233, 0.0], [-5.638, 6.233, 0.0], [0.0, 0.0, 24.167]], "atoms": "B 0.00 0.00 0.00; Si 0.00 -0.12 2.05; Co 1.79 0.62 -0.90; Co -1.78 0.69 -0.92; Co 0.01 2.35 -0.17; Si -1.74 -1.53 -0.44; Si 1.80 -1.65 -0.34; Si 0.02 1.18 -2.24; Co -0.05 -2.30 1.09; Si 1.77 1.57 1.16; Si -1.75 1.61 1.16; Si 0.11 -3.28 -1.24; Si -1.85 -0.45 -2.98; Si 1.88 -0.45 -2.97; Si 1.88 -1.82 2.49; Si -1.84 -1.76 2.61; Co 1.86 0.49 3.13; Co -1.83 0.56 3.15; Si -3.70 0.05 -0.01; Si 3.75 0.06 0.00; Si 1.97 2.94 -1.23; Si -1.96 3.00 -1.22; Co -1.84 -2.69 -2.42; Co 1.89 -2.69 -2.43; Co 0.02 0.10 -4.22; Co 0.01 3.52 -2.42; Si 0.01 -2.15 -3.70; Co -1.86 -3.85 -0.18; Si -3.72 -0.12 2.22; Si 3.78 -0.12 2.23; Co -3.66 -2.22 1.06; Si -3.72 1.25 -2.19; Co 1.84 3.95 1.10; Si 3.74 1.25 -2.19; Si 0.03 1.09 4.39; Co 3.84 -2.22 1.06; Si -0.01 4.64 -0.45; Si 1.89 2.80 3.40; Si -0.09 -4.66 1.16; Si -1.87 2.84 3.39; Si 0.02 -3.42 3.40; Si 0.01 2.41 -4.50; Si -3.80 -3.23 -1.25; Si 0.00 4.45 2.61; Si -1.85 -0.59 5.15; Si 1.89 -0.59 5.16; Co -3.74 0.12 -4.17; Co 3.77 0.12 -4.17; Si -3.73 -2.14 -3.67; Si 3.78 -2.14 -3.68; Co 1.89 -2.84 4.57; Co 3.77 3.54 -2.43; Co 0.02 3.38 4.60; Co -1.86 -2.84 4.60; Si -1.87 0.68 -5.39; Co -5.63 0.64 -0.93; Si 1.90 0.68 -5.40; Co 5.67 0.70 -0.95; Si -1.86 -5.02 -2.26; Si 1.88 4.09 -3.69; Si -3.74 1.11 4.39; Si -5.61 -1.72 -0.33; Si 3.75 1.11 4.39; Si -3.74 -3.39 3.40; Si 5.78 1.61 1.17; Si -1.86 -3.82 -4.51; Si 0.02 -2.29 5.87; Si 0.02 -1.00 -6.22; Si -3.74 2.42 -4.50; Si 3.77 2.42 -4.49; Co 0.02 -0.04 6.38; Si -5.63 -0.46 -2.99; Si -5.61 -1.84 2.50; Si 5.65 -0.46 -2.99; Si 1.89 6.15 0.00; Co -5.62 0.49 3.16; Co 5.66 0.56 3.18; Co 0.02 -3.25 -5.69; Co -1.86 2.99 -5.68; Co 1.89 2.98 -5.69; Si 1.88 6.06 2.26; Co 3.77 3.39 4.57; Si -1.85 -5.12 4.41; Si 0.02 2.27 6.67; Si -3.75 -2.28 5.84; Si -3.75 -0.99 -6.19; Si 3.77 -2.28 5.84; Si 1.90 3.94 5.86; Si 3.77 -0.99 -6.19; Co -3.74 -0.03 6.37; Co 3.77 -0.03 6.37; Co -3.74 -3.24 -5.67; Si -1.87 -2.69 -6.90; Si 1.90 -2.68 -6.89; Si -5.62 -0.60 5.18; Co -1.87 -6.13 -4.21; Si 5.65 -0.59 5.17; Co -1.87 -0.43 -7.46; Co 1.90 -0.44 -7.49; Si 0.01 3.55 -6.89; Si -1.86 0.54 7.55; Si -5.61 0.67 -5.39; Si 1.90 0.54 7.57; Si 5.64 0.68 -5.38; Si -1.86 -3.96 6.68; Si -3.75 2.28 6.67; Si 3.77 2.28 6.67; Si -1.88 1.85 -7.65; Si 1.90 1.85 -7.67; Si 1.90 5.24 -6.22; Si 0.01 -1.14 8.38; Co -1.86 2.86 7.85; Co 0.02 -3.40 7.89; Co 1.90 2.84 7.89; Si 3.78 3.55 -6.89; Si 0.02 0.12 -8.66; Si 0.03 -4.39 -7.67; Co 1.90 6.20 6.39; Co 0.01 2.40 -8.89; Si -3.73 -1.13 8.37; Si 3.78 -1.13 8.37; Co -3.74 -3.38 7.85; Co 5.65 -0.43 -7.46; Co -5.62 -0.44 -7.49; Si -3.74 0.16 -8.66; Si -5.62 0.54 7.57; Si 3.77 0.16 -8.66; Si 5.65 0.54 7.55; Si 5.64 1.85 -7.65; Si -1.87 -2.82 9.08; Si 0.01 3.41 9.08; Si 1.90 -2.83 9.08; Si -1.85 -1.49 -9.46; Co -1.86 -0.57 9.64; Co 1.90 -0.59 9.63; Si 1.88 -1.43 -9.57; Co -1.87 -3.83 -8.89; Co -3.74 2.47 -8.92; Si 1.89 5.09 8.38; Co 3.78 2.47 -8.92; Si -1.87 1.74 9.80; Si 1.90 1.71 9.87; Si 0.00 -3.16 -9.85; Si 3.78 3.41 9.08; Si -1.85 3.14 -9.82; Si 1.88 3.08 -9.85; Si 0.03 4.74 -9.46; Si -1.86 -6.11 -8.66; Si 0.09 -0.02 10.81; Si 0.02 -4.53 9.87; Si -3.73 -3.09 -9.82; Si -0.11 1.35 -10.91; Co -0.06 -1.05 -11.02; Co -5.62 -0.59 9.63; Co 5.65 -0.57 9.64; Si -5.63 -1.43 -9.57; Co -0.01 2.27 11.13; Si 3.69 0.00 10.83; Si 5.65 1.74 9.80; Si -3.82 0.00 10.83; Si -3.61 1.38 -10.92; Co -3.68 -0.99 -10.98; Co 3.83 -0.99 -10.98; Si 3.90 1.38 -10.92; Si -1.84 -1.69 11.62; Co -1.89 -3.97 11.13; Co -3.72 2.32 11.14; Si 1.88 -1.55 11.74; Co 3.80 2.32 11.14; Co -1.87 0.58 11.90; Si -1.99 -4.88 -10.91; Co 1.82 5.19 -11.02; Si 0.04 4.54 11.62; Si 0.01 -3.35 -12.08; Si 1.89 2.88 -12.08; Si -1.86 3.05 -12.08; Si -3.74 -3.18 -12.08; Si -7.43 -0.02 10.81; Si -5.63 -1.55 11.74; Co 5.65 0.58 11.90"}, "run_times": ["relaxations with the learned potential PET-MAD, which propose the guest's sites, 3 runs (96 to 180 atoms): 137 to 692 s each on 16 vCPUs (AMD EPYC, Intel Xeon).", "r²SCAN relaxation, 17 runs (96 to 180 atoms): 70 to 460 s each on 8 vCPUs (AMD EPYC).", "r²SCAN single point, with a search for lower electronic states, in the DFT code, 2 runs (96 atoms): 477 to 566 s each on 8 vCPUs (AMD EPYC).", "PBEsol stresses of the perfect crystal, for its lattice, in the DFT code (3 atoms): 6 s on 16 vCPUs (AMD EPYC).", "PBEsol single point, with a search for lower electronic states, in the DFT code, 2 runs (96 atoms): 176 to 193 s each on 8 vCPUs (AMD EPYC).", "RPBE stresses of the perfect crystal, for its lattice, in the DFT code (3 atoms): 6 s on 16 vCPUs (AMD EPYC).", "RPBE single point, with a search for lower electronic states, in the DFT code, 2 runs (96 atoms): 163 to 206 s each on 8 vCPUs (AMD EPYC).", "r²SCAN single point, with a search for lower electronic states, in the DFT code, 14 runs (180 atoms): 53 to 214 s each on one H200.", "r²SCAN single point, with a search for lower electronic states, in the DFT code, 3 runs (180 atoms): 66 to 123 s each on one H100.", "PBEsol single point, with a search for lower electronic states, in the DFT code, 5 runs (180 atoms): 21 to 44 s each on one H200.", "RPBE single point, with a search for lower electronic states, in the DFT code, 2 runs (180 atoms): 29 to 41 s each on one H100.", "RPBE single point, with a search for lower electronic states, in the DFT code, 4 runs (180 atoms): 23 to 50 s each on one H200.", "r²SCAN relaxation, 5 runs (180 atoms): 27 to 46 s each on one H100.", "r²SCAN relaxation, 11 runs (180 atoms): 16 to 62 s each on one H200.", "PBEsol single point, with a search for lower electronic states, in the DFT code (180 atoms): 34 s on one H100."]}